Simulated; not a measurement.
{"formula": "YScO2", "space_group": "R-3m", "property": "plasma frequency and Fermi velocity", "method": {"name": "r²SCAN", "program": "The DFT code and BoltzTraP2 26.3.1", "known_error": "In our tests on 28 metals, its plasma frequencies missed the measured ones by 13% in the median and were mostly too high, most of all in the magnets Fe and FeSn, at 1.7 and 2.6 times the measured."}, "notes": ["BoltzTraP2 interpolated the bands from 13720 irreducible k-points. The sums over the Fermi surface are at 300 K, without spin–orbit coupling. The plasma frequency is Drude's, unscreened. All electrons are taken to have one mean free path λ, which isn't calculated. Correlations that make electrons heavier are left out."], "caution": "Some of these results are doubtful; see the notes after them.", "structure": {"cell": {"a": 3.559, "c": 18.275}, "sites": [["Y", "3a", 0, 0, 0], ["Sc", "3b", 0, 0, 0.5], ["O", "6c", 0, 0, 0.3898]], "relaxed_in": "r²SCAN", "starting_structure": "a calculated one from the Materials Project"}, "values": {"plasma_frequency_eV": 1.27, "rms_fermi_velocity_1e5_m_per_s": 2.68, "resistivity_times_mean_free_path_1e-16_ohm_m2": 90.1, "lowest_plasma_frequency_eV": 0.64, "highest_plasma_frequency_eV": 1.5, "resistivity_times_mean_free_path_along_best_axis_1e-16_ohm_m2": 67.6, "resistivity_times_mean_free_path_along_worst_axis_1e-16_ohm_m2": 270}, "ground_state": {"method": "r²SCAN", "program": "dft", "energy_above_hull_meV_per_atom": 68, "magnetic_order": "none"}, "notes_on_the_results": {"notes": ["The plasma frequency is 1.50 eV in the ab plane and 0.64 along c, with a root mean square of 1.27. On their own k-mesh, these sums have 0.14 states per eV and atom at the Fermi level.", "The resistivity times λ is 67.6 × 10⁻¹⁶ Ω m² in the ab plane and 270 along c, with a harmonic mean of 90.1.", "In this method it has few carriers, whose number rests on a slight overlap of the bands, so these figures are only rough.", "The remaining notes are on the crystal's structure and ground state.", "The ground state's bands, in r²SCAN, touch or overlap only slightly, and that functional can close a real gap."]}, "run_times": {"this_property": ["r²SCAN single point with band energies, 7 runs (4 atoms, 864 k-points): from 8 s (bands at 132 k-points) to 12 s (bands at 320 k-points) on 4 vCPUs (AMD EPYC), summing to 70 s.", "r²SCAN single point with band energies, 8 runs (4 atoms, 864 k-points): from 7 s (bands at 826 k-points) to 15 s (bands at 3,430 k-points) on 16 vCPUs (AMD EPYC), summing to 88 s.", "BoltzTraP2, band interpolation and Boltzmann transport, 4 runs (4 atoms, 2 bands): from 3 s (132 irreducible k-points) to 23 s (2,128 irreducible k-points) on 4 vCPUs (Intel Xeon), summing to 34 s.", "BoltzTraP2, band interpolation and Boltzmann transport, 2 runs (4 atoms, 2 bands): 2.5 min (6,228 irreducible k-points) and 24 min (13,720 irreducible k-points) on 32 vCPUs (Intel Xeon).", "Together these used 14 vCPU-hours."]}}